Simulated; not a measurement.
{"formula": "BaSr11Al4O16F4", "space_group": "P422", "property": "band gap", "method": {"name": "HSE06, without phonons or spin–orbit coupling, but for the values that name the coupling", "program": "dft", "known_error": "In our tests on crystals other than halides to which it gave 4 to 6 eV, HSE06 missed 14 measured band gaps by 0.4 eV on average, nearly always too narrow, and 28 edges of absorption by as much, either way."}, "notes": ["Whether the gap is direct is left open, since the calculated cell is nearly 2 copies of a smaller one, whose bands it folds together."], "values": {"band_gap_eV": 5.97, "gap_type": null, "least_direct_gap_eV": null, "band_gap_with_spin_orbit_eV": 5.97}, "structure": {"cell": {"a": 6.794, "c": 11.163}, "sites": [["Ba", "1a", 0, 0, 0], ["Sr", "1b", 0, 0, 0.5], ["Sr", "1c", 0.5, 0.5, 0], ["Sr", "1d", 0.5, 0.5, 0.5], ["Sr", "8p", 0.1689, 0.3327, 0.2513], ["Al", "2e", 0.5, 0, 0], ["Al", "2f", 0.5, 0, 0.5], ["O", "8p", 0.1423, 0.3586, 0.6015], ["O", "8p", 0.1447, 0.3625, 0.8972], ["F", "2g", 0, 0, 0.2566], ["F", "2h", 0.5, 0.5, 0.2535]], "relaxed_in": "r²SCAN", "starting_structure": "a calculated one from the Materials Project"}, "ground_state": {"method": "r²SCAN", "program": "dft", "energy_above_hull_meV_per_atom": 1, "band_gap_eV": 5.1, "magnetic_order": "none"}, "notes_on_the_results": {"notes": ["Spin–orbit coupling doesn't change the gap in r²SCAN on this structure, and so is taken not to change HSE06's."]}, "run_times": {"this_property": ["HSE06 single point with band energies (36 atoms, 18 k-points, bands at 5 k-points): 43 s on 16 vCPUs (AMD EPYC).", "r²SCAN+SOC single point with band energies (36 atoms, 16 k-points, with a search for the band edges over many further k-points): 3.1 min on 16 vCPUs (AMD EPYC).", "Together these used 62 vCPU-minutes.", "Of these, the runs added for a study of the band edges with spin–orbit coupling (methods run: r²SCAN+SOC) used 50 vCPU-minutes.", "A calculation may also rest on runs that weren't added for it."]}}